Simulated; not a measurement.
{"formula": "Y2IrAgC", "space_group": "P4/mmm", "property": "surface energy and work function", "of": {"face": "(1 1 0)", "termination": "half a plane of Y, with IrAgC at 1.77 Å beneath it as cut"}, "method": {"name": "r²SCAN on a slab", "program": "dft", "known_error": "In our r²SCAN tests, work functions were 0.2 eV too low on average and up to 0.7 (37 faces of 16 crystals), and five elements' mean surface energies within 21% of measurement; compounds' are untested."}, "notes": ["The surface stress is rough: in our test on one face of a metal, it went from 0.8 to 1.9 N/m with the mesh and the thickness.", "The cut leaves half of one plane on each side, and a face that ends in a whole plane can have very different values.", "The slab is bare and stoichiometric. A learned potential (PET-OMat) chose its cut and starting positions, from which r²SCAN relaxed it. A reconstruction may have been missed, and no other thickness was tried.", "The values leave out spin–orbit coupling."], "values": {"surface_energy_J_per_m2": 1.72, "work_function_eV": 2.83, "tensile_surface_stress_averaged_over_directions_N_per_m": 0.2, "outer_atoms_move_out_from_slab_middle_A": {"Y": -0.12}}, "structure": {"cell": {"a": 5.016, "c": 3.849}, "sites": [["Y", "2e", 0, 0.5, 0.5], ["Ir", "1a", 0, 0, 0], ["Ag", "1c", 0.5, 0.5, 0], ["C", "1b", 0, 0, 0.5]], "relaxed_in": "r²SCAN", "starting_structure": "a calculated one from the Open Quantum Materials Database", "slab": {"atoms": 20, "thickness_A": 14.2, "surface_cell": {"a": 3.85, "b": 7.09, "gamma": 90.0}}}, "ground_state": {"method": "r²SCAN", "program": "dft", "energy_above_hull_meV_per_atom": 0, "magnetic_order": "none"}, "notes_on_the_results": {"notes": ["The cut breaks 14.7 Y–Ag (3.16 Å), 14.7 Y–Ir (3.16 Å), 14.7 Y–Y (3.55 Å), 7.3 Ir–Ag (3.55 Å) and 7.3 Y–C (2.51 Å) bonds per nm², for the two new faces together.", "Another cut of this face gives 1.71 J/m², as the mean of its two sides."]}, "run_times": {"this_property": ["The learned potential PET-OMat, first guess at the structure, which DFT may not use (5 atoms): 10 s on 4 vCPUs (AMD EPYC).", "The learned potential PET-OMat, screening and relaxations of candidate slabs, 3 runs (at most 112 atoms): from 65 s (1 face) to 5.3 min (12 faces) on 16 vCPUs (AMD EPYC), summing to 7.9 min.", "r²SCAN relaxation in a fixed cell, 5 runs (cell with vacuum): from 19 s (20 atoms, 60 k-points, 4 steps) to 2.0 min (40 atoms, 32 k-points, 6 steps) on 16 vCPUs, summing to 4.7 min.", "r²SCAN single point, 6 runs: from 15 s (10 atoms, 1,122 k-points) to 1.9 min (40 atoms, 66 k-points, cell with vacuum) on 16 vCPUs, summing to 4.1 min.", "r²SCAN single point, 3 runs (5 atoms): from 8 s (2,057 k-points) to 36 s (2,280 k-points) on 4 vCPUs, summing to 55 s.", "Together these used 4.5 vCPU-hours.", "These runs were for 5 cuts of its faces together."]}}